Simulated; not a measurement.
{"formula": "C32H22Cl2N2O4Pd", "space_group": "P-1", "property": "effective masses", "method": {"name": "r²SCAN+rVV10 without spin–orbit coupling or phonons, as the bare bands' conductivity masses, averaged over each edge's carriers at 300 K", "program": "The DFT code and BoltzTraP2 26.3.1"}, "notes": ["A carrier's mass is the harmonic mean over directions.", "The distance to the next band is the least at one k-point, among the states within 0.1 eV of the edge.", "A density-of-states mass gives the effective density of states at 300 K, and can lie under the conductivity mass where a band isn't parabolic.", "Values are capped at 50 mₑ. A heavier mass is only rough, and the interpolation's noise can make it far too light.", "Coordinates of k are in the reciprocal axes of the conventional cell."], "caution": "The crystal's structure or ground state is in some doubt; see the notes after the results.", "values": {"electron_mass_mₑ": 3.8, "electron_masses_by_direction_mₑ": {"at 7° from [011]": 1.6, "at 12° from [01−1]": 7.5, "at 3° from the normal to the bc plane": 29}, "electron_density_of_states_mass_mₑ": 5.6, "effective_density_of_conduction_states_at_300_K_per_cm3": 3.3e+20, "conduction_bottom_at": "Γ", "distance_to_the_next_conduction_band_eV": 0.1, "hole_mass_mₑ": 13, "hole_masses_by_direction_mₑ": {"along [10−1]": 4.7, "at 9° from [110]": "over 50", "at 13° from [1−11]": "over 50"}, "hole_density_of_states_mass_mₑ": 10, "effective_density_of_valence_states_at_300_K_per_cm3": 8.4e+20, "valence_top_at": "zone-boundary point k = (0, 0.5, 0)", "distance_to_the_next_valence_band_eV": 0.0}, "structure": {"cell": {"a": 7.997, "b": 9.357, "c": 9.986, "alpha": 65.09, "beta": 74.94, "gamma": 77.2}, "sites": [["N", "2i", 0.0186, 0.8439, 0.9024], ["H", "2i", 0.1438, 0.5122, 0.4883], ["H", "2i", 0.2208, 0.8009, 0.5814], ["H", "2i", 0.2088, 0.2127, 0.8462], ["H", "2i", 0.2152, 0.11, 0.5159], ["H", "2i", 0.2337, 0.5338, 0.1284], ["H", "2i", 0.3559, 0.7862, 0.3698], ["H", "2i", 0.3668, 0.8254, 0.943], ["H", "2i", 0.3928, 0.0128, 0.1282], ["H", "2i", 0.4224, 0.4032, 0.7469], ["H", "2i", 0.4297, 0.5682, 0.8847], ["H", "2i", 0.4469, 0.2762, 0.4494], ["Pd", "1a", 0, 0, 0], ["C", "2i", 0.0016, 0.5997, 0.6285], ["C", "2i", 0.006, 0.6787, 0.7296], ["C", "2i", 0.1019, 0.2599, 0.0469], ["C", "2i", 0.1113, 0.3486, 0.1309], ["C", "2i", 0.127, 0.7813, 0.6852], ["C", "2i", 0.1342, 0.8603, 0.7757], ["C", "2i", 0.2174, 0.2804, 0.9088], ["C", "2i", 0.2309, 0.4613, 0.0685], ["C", "2i", 0.2754, 0.958, 0.7336], ["C", "2i", 0.3009, 0.0831, 0.5938], ["C", "2i", 0.3351, 0.3877, 0.8537], ["C", "2i", 0.3397, 0.4804, 0.9324], ["C", "2i", 0.3869, 0.9224, 0.834], ["C", "2i", 0.4321, 0.1762, 0.5567], ["C", "2i", 0.4579, 0.8587, 0.3432], ["C", "2i", 0.479, 0.9869, 0.2055], ["O", "2i", 0.1365, 0.4237, 0.3861], ["O", "2i", 0.1558, 0.5634, 0.5565], ["Cl", "2i", 0.1193, 0.8049, 0.2006]], "relaxed_in": "r²SCAN+rVV10", "starting_structure": "a measured one from the Crystallography Open Database"}, "ground_state": {"method": "r²SCAN+rVV10", "program": "dft", "energy_above_hull_meV_per_atom": 209, "magnetic_order": "none"}, "notes_on_the_results": {"notes": ["Holes, whose edge lies at the zone-boundary point k = (0, 0.5, 0): 4.72 mₑ along [10−1], 54 at 9° from [110] and 230 at 13° from [1−11], with a harmonic mean of 12.8. Their density-of-states mass, with all bands and valleys, is 10.3 mₑ. At the edge's own wavevector, the next band lies 0.07 eV lower. Among the states within 0.1 eV of the edge, that vertical distance falls to zero.", "The remaining notes are on the crystal's structure and ground state.", "In our tests on crystals of molecules, so narrow a gap in r²SCAN+rVV10 was typically 25 to 40% narrower than HSE06's."], "on_the_method": {"known_error": "We have no test on crystals of molecules or on bands as narrow as its electrons' and holes', whose masses depend strongly on the functional, and whose real carriers often hop as small polarons."}}, "run_times": {"this_property": ["r²SCAN+rVV10 single point with band energies, 5 runs (63 atoms, 18 k-points): from 14 s (bands at 50 k-points) to 56 s (bands at 320 k-points) on 16 vCPUs, summing to 2.7 min.", "BoltzTraP2, band interpolation and Boltzmann transport (63 atoms, 5 bands, 315 irreducible k-points): 4 s on 4 vCPUs (AMD EPYC).", "Together these used 44 vCPU-minutes."]}}